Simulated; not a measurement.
{"material": "amorphous SiO₂/largely crystalline HfO₂ with an oxide layer of 50% Dy and 50% Lu", "family": "dipole layers between amorphous silica and largely crystalline hafnia", "design": {"dopant": "Lu", "codopant": "Dy", "share": 50}, "added_cations_1e14_per_cm2": {"Dy": 3.63, "Lu": 3.63}, "method": "Learned potentials made this structure. NEP89 quenched the two films, and PET-MAD relaxed them, and then, with every mass set to 25 u, melted the middle of the stack at 5000 K, held it at 3200 K for 4.5 ps, cooled it to 1400 K in 9 ps and then to 100 K, and relaxed it. r²SCAN in our DFT code at 500 eV (PAW, Γ point, dipole correction) then relaxed it for up to 12 steps, towards 0.12 eV/Å. Atoms tagged 0 stayed where the potentials put them, and those tagged 2 moved as one body. The undoped stacks' and crystalline oxides' values were calculated beforehand in our DFT code, with the same PAW files. A threshold shift is the vacuum step of a blank, which is the same stack with a layer of HfO₂, less this stack's. The learned potential is poor for open 4f shells, so it melted Y in place of Dy, and only the DFT relaxation tells the two apart. There Dy is trivalent, with its 4f electrons held in the core, so their levels are left out of the gap.", "check_against_measurements": "This method missed its check: for six elements, differences between mean shifts were 0.32 V off, where 0.25 was allowed and predicting no change gives 0.44. That supports a large change's direction, and not its size. The other quantities are unchecked. Measured with Dy alone, in other stacks: about −0.25 V from a 1 nm cap, of which an unknown share reached the interface (Van Elshocht et al., Journal of Vacuum Science and Technology B 27, 209, 2009). No measured shift was compared for Lu.", "limits": "There is no silicon channel, gate metal or fixed charge, and the layer was put at the interface by hand. The potentials have no explicit long-range electrostatics. PET-MAD's energies favour large dipoles more than r²SCAN's do, so it probably exaggerates differences between layers. The slab's free faces can set its gap. The melt's height is fixed by an assumed volume for each oxide, which the added thickness mostly repeats.", "note": "This is one small glass. Its step scatters from glass to glass by 0.6 to 1.2 V, depending on the layer, so only the mean of many is a prediction. A state's shares are as our DFT code divides it among the atoms, and another division would give other shares.", "caution": "Some of these results are doubtful; see the notes after them.", "zero_of_the_shifts": "The blank only adds HfO₂ to HfO₂, which should shift nothing, yet its vacuum step lies 0.26 ± 0.05 V from that of the stack with no layer, for an unknown cause. So the zero of these shifts is unsure by about that much, and those from the blank were mostly more negative than the measured ones.", "threshold_shift_of_all_cells_V": {"mean": -0.386, "standard_error": 0.072, "cells": 128, "mean_from_the_stack_with_no_layer": -0.121}, "r2SCAN": {"vacuum_step_hafnia_less_silica_eV": -0.984, "slab_gap_eV": 4.117, "highest_filled_state_shares": {"Si": 0.01, "O": 0.96, "Hf": 0.02, "Dy": 0.01, "Lu": 0.0}, "lowest_empty_state_shares": {"Si": 0.08, "O": 0.56, "Hf": 0.03, "Dy": 0.11, "Lu": 0.22}, "threshold_shift_V": -1.099, "largest_force_left_eV_per_angstrom": 0.101, "dopants": {"Dy": {"effective_coordination_number": 4.86, "oxygen_bond_angstrom": 2.233, "share_of_its_oxygens_on_Si": 0.74, "share_of_its_oxygens_on_Hf": 0.47}, "Lu": {"effective_coordination_number": 4.65, "oxygen_bond_angstrom": 2.199, "share_of_its_oxygens_on_Si": 1.0, "share_of_its_oxygens_on_Hf": 0.0}}, "Si_O_Si_bridges": 34, "oxygens_on_one_Si": 28, "O_O_bonds": 0}, "structure_from_the_learned_potentials": {"cell_angstrom": [10.5, 10.5, 29.0], "elements": "Si Si Si O O Si O Si O O O O O Si O Si O Si O O O Si O O Si O O O O O Si Si Si O Si Si O Si O O O O Si O Si O O O O O Si Si O O O Si Si O O O Si O O Si O O O O O O O O Hf O O O Hf O O O O O O O O O O O Hf Hf O O O O Hf O Hf Hf Hf Hf Hf O O O O Hf O Hf O Hf Hf O O O O Hf O O Hf O Hf Hf Hf O O Hf Hf O Hf Hf O O O O Hf O O O O O O O O O O O O Dy O O O O O Lu Lu O O Dy Lu Dy Dy O Lu O", "tags": "10000010011110101010001000001111110011000001101000111111111011110110100012221221221222211111122111212121121212221121112221122111221221211122122111111111111111111111", "positions_angstrom": [[5.32, 6.854, 13.228], [4.351, 6.326, 8.756], [2.448, 8.462, 7.908], [2.838, 4.144, 6.068], [7.627, 9.33, 5.21], [5.653, 1.527, 7.657], [5.189, 0.936, 9.112], [7.677, 0.293, 5.904], [6.146, 0.677, 6.338], [1.247, 2.806, 12.689], [5.216, 6.366, 18.158], [4.038, 6.186, 10.318], [4.005, 7.835, 13.152], [7.079, 5.138, 6.01], [9.564, 0.934, 13.98], [1.261, 4.443, 6.317], [10.429, 3.563, 10.348], [0.442, 7.311, 6.258], [4.368, 10.447, 14.008], [1.574, 8.473, 6.524], [0.241, 3.421, 5.516], [9.214, 2.897, 5.833], [8.724, 5.504, 11.99], [8.537, 1.519, 5.173], [8.112, 7.9, 5.84], [5.745, 7.101, 8.598], [7.882, 7.853, 7.461], [10.353, 6.924, 7.709], [1.645, 1.965, 8.885], [8.177, 10.033, 11.554], [10.485, 7.692, 9.161], [9.436, 10.172, 10.552], [7.337, 5.71, 11.198], [0.038, 6.534, 10.255], [7.291, 6.694, 8.45], [4.309, 4.074, 6.746], [3.835, 8.631, 15.746], [7.802, 6.077, 15.728], [3.362, 9.729, 8.256], [4.557, 2.524, 7.058], [8.149, 4.062, 5.448], [8.451, 0.153, 7.322], [8.473, 1.536, 8.19], [9.467, 8.909, 9.518], [4.43, 0.793, 12.592], [7.405, 5.312, 7.602], [1.414, 8.5, 9.189], [3.285, 7.091, 7.822], [7.002, 2.208, 8.26], [9.685, 7.836, 5.406], [3.517, 9.026, 14.197], [10.103, 6.391, 11.815], [7.904, 6.506, 9.89], [4.879, 5.265, 13.284], [7.552, 9.975, 14.696], [8.238, 0.989, 14.898], [2.326, 3.049, 15.985], [8.81, 1.044, 9.699], [0.404, 0.086, 11.073], [4.376, 4.826, 8.181], [0.94, 3.91, 11.629], [6.482, 6.906, 12.012], [1.473, 4.327, 15.479], [1.162, 3.436, 9.232], [0.984, 4.418, 7.937], [5.53, 0.003, 11.747], [1.956, 9.453, 14.076], [9.368, 2.627, 7.43], [7.058, 2.125, 14.605], [7.318, 6.586, 5.275], [1.026, 5.926, 5.68], [5.529, 4.662, 5.82], [1.469, 9.982, 19.715], [3.811, 6.397, 22.004], [6.299, 1.15, 23.763], [3.812, 9.896, 22.006], [6.479, 6.233, 19.697], [6.341, 6.397, 21.806], [1.094, 6.393, 21.827], [8.154, 9.572, 18.689], [6.298, 4.648, 23.761], [3.499, 1.143, 23.824], [5.151, 1.082, 20.189], [8.738, 8.144, 23.827], [1.053, 4.643, 23.784], [6.298, 8.153, 23.756], [9.068, 2.89, 22.012], [7.495, 4.35, 19.461], [6.404, 10.062, 19.639], [3.924, 8.098, 18.536], [5.446, 8.132, 20.122], [8.299, 6.706, 19.105], [5.059, 4.675, 20.175], [6.34, 9.904, 21.802], [2.35, 6.394, 23.407], [5.402, 9.54, 18.007], [1.393, 6.425, 19.708], [3.834, 4.686, 18.39], [10.186, 1.141, 22.307], [9.204, 1.03, 18.371], [7.591, 9.895, 23.391], [0.137, 10.094, 18.087], [1.095, 9.895, 21.826], [6.236, 7.558, 14.354], [8.623, 1.088, 16.483], [2.35, 2.892, 23.406], [10.444, 4.741, 20.205], [10.183, 4.641, 22.309], [2.65, 9.574, 18.062], [7.591, 6.394, 23.394], [2.35, 9.894, 23.407], [9.068, 9.892, 22.01], [0.039, 8.147, 19.947], [2.367, 1.247, 19.73], [6.343, 2.893, 21.804], [1.279, 2.846, 19.628], [2.637, 8.118, 20.102], [7.489, 1.411, 19.315], [7.591, 2.891, 23.393], [3.498, 8.144, 23.823], [4.93, 4.646, 22.287], [5.604, 3.522, 14.532], [9.224, 4.782, 18.57], [1.095, 2.888, 21.825], [3.814, 2.895, 22.008], [9.477, 8.127, 18.094], [6.097, 2.832, 19.636], [1.785, 1.551, 15.586], [4.928, 8.148, 22.285], [4.931, 1.146, 22.287], [7.607, 7.429, 16.676], [1.054, 8.145, 23.784], [8.737, 4.641, 23.825], [2.732, 6.473, 18.084], [10.184, 8.144, 22.309], [8.793, 6.591, 14.537], [10.366, 1.099, 20.181], [0.074, 8.172, 16.352], [1.055, 1.146, 23.784], [8.741, 1.14, 23.825], [10.104, 2.913, 18.323], [9.068, 6.393, 22.015], [3.497, 4.645, 23.822], [5.19, 3.277, 17.994], [2.446, 4.576, 19.868], [2.99, 0.716, 11.846], [6.592, 5.038, 15.372], [6.14, 8.968, 16.034], [0.139, 6.231, 18.068], [8.874, 5.106, 16.57], [9.959, 7.83, 12.473], [3.915, 3.231, 15.447], [4.909, 2.406, 12.704], [8.08, 8.414, 13.251], [6.693, 1.136, 10.64], [2.22, 4.007, 10.48], [0.728, 5.345, 12.392], [4.304, 4.364, 11.31], [2.401, 0.275, 9.808], [1.526, 9.894, 16.278], [0.24, 6.052, 15.666], [6.477, 4.383, 10.956], [0.986, 0.803, 13.142], [2.408, 3.292, 17.657]]}, "structure_after_r2SCAN": {"cell_angstrom": [10.5, 10.5, 29.0], "elements": "Si Si Si O O Si O Si O O O O O Si O Si O Si O O O Si O O Si O O O O O Si Si Si O Si Si O Si O O O O Si O Si O O O O O Si Si O O O Si Si O O O Si O O Si O O O O O O O O Hf O O O Hf O O O O O O O O O O O Hf Hf O O O O Hf O Hf Hf Hf Hf Hf O O O O Hf O Hf O Hf Hf O O O O Hf O O Hf O Hf Hf Hf O O Hf Hf O Hf Hf O O O O Hf O O O O O O O O O O O O Dy O O O O O Lu Lu O O Dy Lu Dy Dy O Lu O", "tags": "10000010011110101010001000001111110011000001101000111111111011110110100012221221221222211111122111212121121212221121112221122111221221211122122111111111111111111111", "positions_angstrom": [[5.137, 6.754, 13.077], [4.351, 6.326, 8.756], [2.448, 8.462, 7.908], [2.838, 4.144, 6.068], [7.627, 9.33, 5.21], [5.653, 1.527, 7.657], [5.181, 0.96, 9.115], [7.677, 0.293, 5.904], [6.146, 0.677, 6.338], [1.216, 2.771, 12.636], [5.009, 6.127, 18.006], [4.037, 6.148, 10.315], [3.829, 7.747, 12.958], [7.079, 5.138, 6.01], [9.344, 0.954, 13.826], [1.261, 4.443, 6.317], [10.367, 3.55, 10.326], [0.442, 7.311, 6.258], [4.237, 10.312, 13.955], [1.574, 8.473, 6.524], [0.241, 3.421, 5.516], [9.214, 2.897, 5.833], [8.674, 5.364, 11.917], [8.537, 1.519, 5.173], [8.112, 7.9, 5.84], [5.745, 7.101, 8.598], [7.882, 7.853, 7.461], [10.353, 6.924, 7.709], [1.559, 1.931, 8.884], [8.089, 9.958, 11.47], [10.485, 7.67, 9.16], [9.378, 10.128, 10.519], [7.287, 5.596, 11.138], [0.02, 6.501, 10.24], [7.291, 6.694, 8.45], [4.309, 4.074, 6.746], [3.602, 8.463, 15.584], [7.532, 5.99, 15.611], [3.362, 9.729, 8.256], [4.557, 2.524, 7.058], [8.149, 4.062, 5.448], [8.451, 0.153, 7.322], [8.473, 1.536, 8.19], [9.45, 8.877, 9.478], [4.342, 0.705, 12.564], [7.405, 5.312, 7.602], [1.414, 8.479, 9.193], [3.285, 7.091, 7.822], [7.002, 2.208, 8.26], [9.685, 7.836, 5.406], [3.332, 8.902, 14.042], [10.01, 6.322, 11.773], [7.884, 6.474, 9.892], [4.703, 5.164, 13.142], [7.358, 9.907, 14.536], [8.036, 0.916, 14.766], [2.069, 2.859, 15.856], [8.799, 1.03, 9.694], [0.327, 0.032, 11.075], [4.376, 4.826, 8.181], [0.884, 3.888, 11.604], [6.387, 6.767, 11.938], [1.18, 4.116, 15.388], [1.099, 3.413, 9.215], [0.984, 4.418, 7.937], [5.482, -0.055, 11.749], [1.783, 9.348, 13.913], [9.368, 2.627, 7.43], [6.85, 2.058, 14.536], [7.318, 6.586, 5.275], [1.026, 5.926, 5.68], [5.529, 4.662, 5.82], [1.248, 9.748, 19.558], [3.604, 6.163, 21.84], [6.092, 0.916, 23.599], [3.604, 9.662, 21.842], [6.271, 5.998, 19.535], [6.134, 6.163, 21.642], [0.887, 6.159, 21.663], [7.953, 9.367, 18.563], [6.091, 4.414, 23.596], [3.292, 0.909, 23.66], [4.938, 0.858, 20.03], [8.531, 7.911, 23.662], [0.846, 4.409, 23.619], [6.091, 7.919, 23.592], [8.861, 2.656, 21.848], [7.278, 4.125, 19.283], [6.189, 9.845, 19.486], [3.717, 7.857, 18.402], [5.237, 7.899, 19.965], [8.084, 6.485, 18.944], [4.838, 4.44, 20.006], [6.133, 9.67, 21.638], [2.143, 6.16, 23.243], [5.174, 9.328, 17.87], [1.173, 6.19, 19.54], [3.622, 4.46, 18.227], [9.979, 0.908, 22.143], [8.994, 0.812, 18.23], [7.384, 9.661, 23.227], [-0.072, 9.874, 17.915], [0.888, 9.661, 21.662], [6.002, 7.486, 14.226], [8.425, 0.93, 16.348], [2.143, 2.658, 23.242], [10.224, 4.522, 20.035], [9.976, 4.408, 22.145], [2.439, 9.329, 17.918], [7.384, 6.16, 23.23], [2.143, 9.66, 23.243], [8.86, 9.659, 21.846], [-0.18, 7.922, 19.784], [2.138, 1.014, 19.581], [6.136, 2.659, 21.64], [1.063, 2.624, 19.465], [2.425, 7.877, 19.954], [7.255, 1.189, 19.121], [7.384, 2.657, 23.229], [3.291, 7.91, 23.659], [4.722, 4.412, 22.123], [5.368, 3.426, 14.471], [9.007, 4.56, 18.4], [0.888, 2.654, 21.66], [3.607, 2.661, 21.844], [9.249, 7.918, 17.937], [5.88, 2.604, 19.465], [1.561, 1.361, 15.392], [4.721, 7.914, 22.121], [4.724, 0.912, 22.123], [7.368, 7.355, 16.542], [0.847, 7.911, 23.62], [8.53, 4.407, 23.66], [2.519, 6.242, 17.928], [9.977, 7.91, 22.145], [8.508, 6.469, 14.398], [10.146, 0.869, 20.02], [-0.126, 7.964, 16.187], [0.848, 0.912, 23.62], [8.534, 0.907, 23.661], [9.886, 2.698, 18.164], [8.861, 6.16, 21.85], [3.29, 4.412, 23.658], [4.978, 3.048, 17.813], [2.234, 4.348, 19.708], [2.908, 0.637, 11.82], [6.296, 4.975, 15.299], [5.898, 8.92, 15.868], [-0.079, 6.016, 17.893], [8.6, 4.992, 16.423], [9.795, 7.746, 12.432], [3.647, 3.115, 15.324], [4.784, 2.327, 12.657], [7.883, 8.315, 13.141], [6.664, 1.119, 10.663], [2.152, 3.995, 10.445], [0.646, 5.307, 12.389], [4.269, 4.24, 11.172], [2.284, 0.21, 9.819], [1.338, 9.645, 16.14], [-0.035, 5.855, 15.479], [6.449, 4.261, 10.857], [0.854, 0.809, 13.177], [2.174, 3.037, 17.521]]}, "notes_on_the_results": {"known_limit": "Where our DFT code holds a lanthanide's 4f shell in the core, it uses pslibrary's PAW files with an added f projector. That projector was set by agreement with VASP, so a repeat in VASP isn't wholly independent. "}, "run_times": ["melt and quench of 2 cells with the learned potential PET-MAD, 64 runs (164 atoms): 3,044 to 5,144 s each on 4 vCPUs (AMD EPYC).", "r²SCAN relaxation in our DFT code, 128 runs (164 atoms): 127 to 1,263 s each on 16 vCPUs (AMD EPYC, Intel Xeon).", "HSE06 single point in our DFT code, 4 runs (164 atoms): 567 to 900 s each on 16 vCPUs (AMD EPYC)."]}